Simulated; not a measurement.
{"material": "amorphous Ti₈₈Y₁₂ oxide", "nominal_atomic_percent": {"O": 65.99, "Ti": 29.93, "Y": 4.08}, "how_its_cells_were_made": "The learned potential PET-MAD-S 1.6 cooled 6 melts of about 100 atoms (starting temperature 2900 to 3200 K) at 65 to 71 K/ps, with its pressure corrected to DFT's, to 45% of their starting temperature, and then to 300 K in a few ps. VASP, in r²SCAN+rVV10 without spin, then relaxed each glass's atoms and volume at 0 K. Springs kept the hot anions from pairing. So fast a quench leaves more disorder than a real glass has, and the composition may really crystallise or unmix.", "cells": 5, "density": {"method": "The volume that VASP's r²SCAN+rVV10 gave after the learned potential's quench.", "known_error": "It was 4% from the measured density (root mean square) in 45 oxide glasses and dense films.", "g_per_cm3": 4.13}, "thermal_conductivity": {"method": "Calculated by the harmonic theory of Allen and Feldman, in r²SCAN+rVV10 without spin, by our plane-wave PAW DFT code. That relaxed each cell's atoms again at its volume, to 0.003 eV/Å, and found its force constants by perturbation theory, at 500 eV and Γ. They were interpolated to 4×4×4 wavevectors, with the long-ranged forces of the Born charges. A mode's diffusivity sums its couplings to the others by the heat flux, and we gave that sum's delta function a Gaussian's standard deviation of 1.2 meV, which is four spacings of the lower half of the modes. The modes have Bose–Einstein statistics, and the structure is frozen at every temperature. Anharmonicity, the long free paths of sound waves, any electrons' heat and a film's interfaces are left out.", "known_error": "It usually reads low, and it failed its check on films. For about 55 bulk oxide glasses at room temperature, it gave a median 0.8 of the measured value, and 0.65 to 1.1 for eight in ten. About a quarter of those were measured as diffusivities, which we multiplied by our own heat capacities. For 19 oxide and nitride films the median was 0.8 too, but that range was 0.5 to 1.6, and it predicted the changes between one laboratory's films no better than assuming none. In–Zn and In–Ga–Zn oxides read 0.45 to 0.75, and no oxide of Hf or Zr could be checked. Other temperatures are nearly unchecked, and the cold values can be much lower still, as Si₃N₄'s was at 100 K.", "numerical_tests": "In tests on three to fourteen oxide cells each, other k-points, a higher cutoff or HSE06 moved the value at 300 K by under 2%. Twice the atoms moved Al₂O₃'s by 2%, and SiO₂'s by −1 ± 8%. VASP's force constants, with our own sum, agreed within 3% in two cells.", "at_300_k_w_per_m_k": 1.18, "its_standard_error_over_the_cells": 0.02, "by_cell_at_300_k_w_per_m_k": {"1": 1.22, "2": 1.18, "3": 1.17, "4": 1.21, "5": 1.11}, "thermal_diffusivity_at_300_k_mm2_per_s": 0.444, "by_temperature_w_per_m_k": {"100 K": 0.519, "150 K": 0.77, "200 K": 0.953, "250 K": 1.08, "300 K": 1.18, "400 K": 1.29, "500 K": 1.36, "600 K": 1.4}}, "minimum_thermal_conductivity": {"method": "Cahill and Pohl's formula, for comparison, with the speeds of sound from Voigt's averages of VASP's r²SCAN+rVV10 elastic constants. For those a learned potential proposed how the ions follow a strain.", "known_error": "For about 75 oxides and nitrides, the value at 300 K was a median 1.0 times the measured one, and 0.7 to 1.6 for eight in ten. Such cells' Young's moduli average about a fifth under the measured ones, so the speeds are probably a tenth low.", "longitudinal_and_transverse_speeds_km_per_s": [6.7, 3.51], "at_300_k_w_per_m_k": 1.2, "at_high_temperature_w_per_m_k": 1.5}, "thermodynamics": {"method": "Our harmonic sums over the same r²SCAN+rVV10 modes of our DFT code, at constant volume.", "known_error": "They weren't checked against measurements. They leave out anharmonicity, expansion, the glass transition and the configurational entropy.", "heat_capacity_j_per_g_k": {"100 K": 0.231, "150 K": 0.376, "200 K": 0.492, "250 K": 0.578, "300 K": 0.642, "400 K": 0.724, "500 K": 0.771, "600 K": 0.8}, "vibrational_entropy_at_300_k_j_per_k_and_mole_of_atoms": 17.4, "zero_point_energy_mev_per_atom": 73.4}, "vibrations": {"method": "Our sums over the same harmonic r²SCAN+rVV10 modes and Allen–Feldman diffusivities of our DFT code, with the cells pooled. A participation ratio is 1 where all atoms share a mode's energy equally.", "known_error": "They weren't checked against measurements. In four cells of various glasses, VASP's wavenumbers agreed within about 5 cm⁻¹ (root mean square). So small a cell describes the lowest band poorly, and overstates a localised mode's participation ratio.", "columns": ["per cent of the modes", "their mean diffusivity in mm²/s", "per cent of the conductivity at 300 K", "their mean participation ratio at Γ", "per cent of the infrared intensity at Γ, by the Born charges of every cell"], "by_wavenumber_per_cm": {"0 to 50": [0.7, 1.569, 3.4, 0.14, 0.0], "50 to 100": [4.2, 0.708, 9.0, 0.28, 1.0], "100 to 150": [7.4, 0.556, 12.3, 0.35, 2.0], "150 to 200": [8.7, 0.501, 12.6, 0.44, 4.0], "200 to 250": [9.1, 0.477, 12.1, 0.48, 7.4], "250 to 300": [9.0, 0.459, 11.0, 0.49, 9.9], "300 to 350": [8.3, 0.421, 8.8, 0.5, 9.3], "350 to 400": [7.6, 0.376, 6.8, 0.46, 11.6], "400 to 450": [7.6, 0.358, 6.0, 0.43, 9.1], "450 to 500": [7.6, 0.336, 5.2, 0.42, 10.8], "500 to 550": [6.3, 0.318, 3.7, 0.41, 9.6], "550 to 600": [5.6, 0.291, 2.8, 0.37, 7.5], "600 to 650": [4.6, 0.292, 2.1, 0.33, 5.7], "650 to 700": [2.9, 0.265, 1.0, 0.29, 3.8], "700 to 750": [2.4, 0.337, 1.0, 0.31, 2.6], "750 to 800": [2.7, 0.338, 1.0, 0.28, 2.1], "800 to 850": [2.9, 0.31, 0.9, 0.23, 1.8], "850 to 900": [1.7, 0.283, 0.4, 0.15, 1.0], "900 to 950": [0.8, 0.191, 0.1, 0.08, 0.8]}}, "dielectric_response": {"method": "Perturbation theory in r²SCAN+rVV10 by our DFT code, on a shifted 2×2×2 mesh, with the ions' part from the harmonic modes at Γ. One soft mode can dominate that part in a cell, so these are medians over every cell.", "known_error": "These weren't themselves checked against measurements. In 356 oxide cells both constants were a median 2% above those of a method in VASP, whose static constant erred by about 25% against measured oxides. That one was 1.6 to 1.8 times too high for five of nine films with much La or Zr, and only 0.4 to 0.6 of the four highest measured constants, those of Nb₂O₅, SrTa₂O₆, LaLuO₃ and a bismuth borate.", "electronic_dielectric_constant": 5.43, "static_dielectric_constant": 30.4, "mean_born_charges_e": {"O": -2.64, "Ti": 5.24, "Y": 4.25}}, "notes_on_the_results": {"remarks": ["One melt gave no relaxation. The relaxation stalled."]}, "run_times": ["r²SCAN+rVV10 relaxation, perturbation theory with a field and Allen–Feldman sums in our DFT code, 5 runs (100 atoms): 389 to 597 s each on 16 vCPUs (AMD EPYC)."]}